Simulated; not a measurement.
{"formula": "Li6Ho(BO3)3", "space_group": "P2_1/c", "property": "point defect", "of": {"defect": "Mg on Li's site", "site": ["Li", "4e", 0.2154, 0.2058, 0.8657]}, "method": {"name": "r²SCAN supercell at one k-point, searched from several starting structures in PBEsol, corrected for its size, and set against HSE06's band edges", "program": "VASP 6.6.1, with our DFT code for the band edges and the permittivity, and pydefect 0.10.1 for the correction"}, "notes": ["Aligned by the mean electrostatic potential, HSE06's valence-band top lies 0.84 eV below r²SCAN's, and its conduction-band bottom 0.33 eV above r²SCAN's, whose gap is 5.42 eV with the supercell's settings. The 4f electrons of Ho are held in the core, so any band edge, level or trapping that they would bring is left out. Unless it is said below, a deep level stays put while those edges move, so its depth changes by that edge's shift.", "The remaining notes are on the crystal's structure and ground state.", "Ho is calculated as trivalent, with its 4f electrons held in the core, so their moment and levels are left out. Its PAW file is pslibrary's, regenerated with an added f projector that was set by agreement with VASP.", "The gap in r²SCAN is usually too narrow, but the 4f levels that are left out, above all Pr's and Tb's, can really lie inside a wide gap, and make the real one narrower still."], "caution": "Some of these results are doubtful; see the notes after them.", "structure": {"cell": {"a": 7.144, "b": 16.285, "c": 6.611, "beta": 105.28}, "sites": [["Li", "4e", 0.0459, 0.03, 0.1705], ["Li", "4e", 0.0609, 0.7049, 0.0457], ["Li", "4e", 0.1936, 0.5347, 0.0557], ["Li", "4e", 0.2154, 0.2058, 0.8657], ["Li", "4e", 0.3643, 0.0531, 0.9166], ["Li", "4e", 0.4291, 0.0037, 0.3236], ["Ho", "4e", 0.4194, 0.6903, 0.8475], ["B", "4e", 0.0599, 0.6155, 0.6892], ["B", "4e", 0.2147, 0.1213, 0.5001], ["B", "4e", 0.4145, 0.6354, 0.3381], ["O", "4e", 0.0363, 0.0884, 0.4141], ["O", "4e", 0.0782, 0.6987, 0.7292], ["O", "4e", 0.1076, 0.0788, 0.9241], ["O", "4e", 0.2237, 0.5685, 0.7711], ["O", "4e", 0.2409, 0.2032, 0.5581], ["O", "4e", 0.3526, 0.6854, 0.1648], ["O", "4e", 0.3818, 0.0744, 0.5401], ["O", "4e", 0.4104, 0.5525, 0.3238], ["O", "4e", 0.491, 0.674, 0.5289]], "relaxed_in": "r²SCAN", "starting_structure": "a measured one from the Crystallography Open Database"}, "values": {"host_band_gap_eV": 6.59, "stable_charges": null, "transition_levels": [{"charges": "+1/0", "above_valence_band_eV": null, "below_conduction_band_eV": null}, {"charges": "0/-1", "above_valence_band_eV": null, "below_conduction_band_eV": null}], "formation_energy_with_fermi_level_at_valence_band_top_eV": {"+1": -3.43, "0": null, "-1": 8.07}, "formation_energy_with_fermi_level_in_mid_gap_eV": -0.14, "growth_for_these_energies": {"favours_the_defect": "most", "chemical_potentials_from_elements_at_0_K_eV": {"Mg": -1.28, "Li": -0.94}, "in_equilibrium_with": ["solid HoBO₃ from the Materials Project", "solid Li₃BO₃ from the Materials Project", "solid HoB₄ from the Materials Project", "solid B₆O from the Materials Project", "solid MgO from the Materials Project"]}, "unpaired_electrons": {"+1": 0, "0": 1, "-1": 0}}, "ground_state": {"method": "r²SCAN", "program": "our DFT code", "energy_above_hull_meV_per_atom": 2, "magnetic_order_without_4f_moments": "none"}, "notes_on_the_results": {"notes": ["Charges from +1 to −1 were calculated, in a supercell of 228 atoms whose images lie 10.9 Å apart. There, at one mean-value k-point, away from Γ, VASP relaxed 14 defect structures with PBEsol, and then, with r²SCAN, the best at each charge that the defect held. A relaxation stops, often at its first step in the second functional, once it is predicted to gain under 4 meV more in the first or 8 meV in the second, and that gain is counted. One that runs out of steps may have up to 50 meV left. The size correction (after Kumagai and Oba) uses a static permittivity of 6.9 to 9.0 by axis. Of three sites it is on the one that is lowest at a charge of +1, by 0.26 and 0.52 eV in PBEsol. Its other charges were started only there, and on another site its levels may differ. Of the six sites that Li has, only three were calculated.", "The charges' crossing (+1/−1) lies 5.75 eV above the valence-band top.", "At a charge of +1, it has 5 O at 1.93 to 2.11 Å, where Li had 5 O at 1.93 to 2.28 Å. At a charge of −1, it has 4 O at 1.98 to 2.23 Å, where Li had 5 O at 1.93 to 2.28 Å (of which 1 O is now 3.60 Å away), and lies 1.3 Å off the site. At a charge of 0 the defect has the localised electron. 32% of its orbital is on one B, with 42% in all on three O nearby. The B's 3 bonds to O, of 1.35 to 1.41 Å, lengthen by 0.07 Å. The B moves 0.34 Å out of the plane of those three.", "These energies put the crystal 2 meV per atom above its competing phases of other formulas, which is within the functional's error, so it is taken as level with them, which narrows the chemical potentials' range or fixes them.", "The following capture's numbers are only for information, and aren't settled, since the energy of one of its two charges isn't. At a charge of 0 the defect can capture a hole from the valence-band top, which frees 5.23 eV. The atoms then move, by 3.0 amu^½ Å in mass-weighted distance, and give 2.45 eV to phonons, so the emission peaks at 2.78 eV. Of that relaxation, 0.36 eV is the correction for the cell's size, mostly for the ions' polarisation beyond it. The motion and its forces are only those within the cell. By the forces that set off that motion, the phonons' mean energy is 92 meV, and so the Huang–Rhys factor is 27. That makes the band 1.12 eV wide at half its height in the cold, and 1.15 eV at 300 K. The two states' parabolas cross 0.79 eV up, which is the classical barrier to capture without light. Any error in HSE06's gap passes into these energies.", "At a charge of 0 the electron is loosely trapped. In our tests such ones came out up to 1.1 eV deeper than in HSE06, so that charge's energy and levels aren't settled.", "These numbers aren't settled, and are only for information. The charges that came out stable are +1, 0 and −1. With the Fermi level at the valence-band top, the formation energy came out at 1.80 eV at a charge of 0. A localised carrier's energy is from an orbital of the distorted cell without it, and moves with its band edge from r²SCAN to HSE06. Counted from the valence-band top, the runs put the level (+1/0) at 5.23 eV and the level (0/−1) at 6.27 eV.", "O₂ is taken as no richer than at 1000 K and 1 bar, and all else is at 0 K. With the Fermi level less than 3.43 eV above the valence-band top its energy is below zero, so it would form until it had pushed the Fermi level back.", "Only the nearest neighbours are listed, so longer bonds may be left out. HSE06 often makes so wide a gap too narrow, by a few tenths of an eV or, in the widest, by over 2 eV, so levels may lie further from one edge or both than is given, and one just inside the true gap may be missed. The edges' error also passes into the formation energies of charged states, and of those with a shallow or localised carrier."], "on_the_method": {"known_error": "Twenty donors' levels were 0.15 eV from measured ones on average, but the seven deeper than 0.1 eV were 0.4 off and the worst 1.4; formation energies were 0.5 eV off for Schottky and Frenkel pairs, nearly all in halides, and a like calculation of neutral oxygen vacancies was 0.8 eV off."}}, "run_times": {"this_property": ["Our DFT code, r²SCAN single point (76 atoms, 16 k-points): 13 s on 16 vCPUs (AMD EPYC).", "Our DFT code, HSE06 single point (76 atoms, 10 k-points): 3.0 min on 32 vCPUs (AMD EPYC).", "Our DFT code, r²SCAN single point with band energies (76 atoms, 24 k-points, bands at 4 k-points): 19 s on 16 vCPUs (AMD EPYC).", "Our DFT code, r²SCAN DFPT Γ-point phonons, permittivity and Born charges with their ground state (76 atoms, 16 k-points): 1.8 h on 16 vCPUs (AMD EPYC).", "pydefect, finite-size charge corrections, 22 runs: 3 to 7 s each on 4 vCPUs, summing to 92 s.", "Its runs, timed or not, include those on the perfect crystal, and any on an element, but not those behind its hull of competing phases."]}}